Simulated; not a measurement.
{"formula": "Ca2Y3Si3O13", "space_group": "P6_3/m", "property": "electric field gradients and quadrupole couplings", "method": {"name": "r²SCAN", "program": "dft", "known_error": "In our tests on 74 crystals, none a known magnet or with a U, 83 quadrupole couplings lay typically 10% from the measured ones, but small ones can be far off, and in four salts with nearly degenerate d orbitals Fe's Mössbauer splittings were mostly 1.6 to 3 times too large."}, "notes": ["The gradients are for atoms at rest. Vzz is the tensor's principal value of largest size. A coupling is the size of eQVzz/h, for the isotope's tabulated quadrupole moment Q (Stone, IAEA, INDC(NDS)-0833, 2021). A site's number counts its element's sites in the structure's order.", "The gradients are those of the magnetic state, whose order, uneven filling of the orbitals or slight distortion can give a site a gradient or an asymmetry that the structure's symmetry forbids. Where it makes a site's atoms differ, the largest is given. An NQR line leaves out the hyperfine field of that order, which would split it.", "The remaining notes are on the crystal's structure and ground state.", "Where the moments lie on non-metals, the gap in r²SCAN can be far narrower than a hybrid functional's.", "r²SCAN can choose the wrong magnetic order, or give one to a crystal that really has none."], "caution": "Some of these results are doubtful; see the notes after them.", "structure": {"cell": {"a": 9.392, "c": 6.848}, "sites": [["Ca", "4f", "1/3", "2/3", 0.0023], ["Y", "6h", 0.0057, 0.2567, 0.25], ["Si", "6h", 0.3873, 0.3651, 0.25], ["O", "2a", 0, 0, 0.25], ["O", "6h", 0.1755, 0.7008, 0.25], ["O", "6h", 0.5275, 0.1147, 0.25], ["O", "12i", 0.0891, 0.3277, 0.5647]], "relaxed_in": "r²SCAN", "starting_structure": "a calculated one from the Materials Project"}, "values": {"sites": {"Ca": {"Vzz_1e21_V_per_m2": -2.93, "asymmetry": 0.0, "isotope": "43Ca", "quadrupole_coupling_size_MHz": 2.89, "highest_NQR_line_MHz": 0.619}, "Y": {"Vzz_1e21_V_per_m2": -6.74, "asymmetry": 0.46}, "Si": {"Vzz_1e21_V_per_m2": -1.29, "asymmetry": 0.98}, "O1": {"Vzz_1e21_V_per_m2": 23.2, "asymmetry": 0.0, "Vzz_axis": "along c", "isotope": "17O", "quadrupole_coupling_size_MHz": 14.4, "highest_NQR_line_MHz": 4.31}, "O2": {"Vzz_1e21_V_per_m2": 3.98, "asymmetry": 0.64, "Vzz_axis": "at right angles to c (towards a neighbouring Si)", "isotope": "17O", "quadrupole_coupling_size_MHz": 2.47, "highest_NQR_line_MHz": 0.693}, "O3": {"Vzz_1e21_V_per_m2": 3.41, "asymmetry": 0.0, "Vzz_axis": "at right angles to c (towards a neighbouring Si)", "isotope": "17O", "quadrupole_coupling_size_MHz": 2.11, "highest_NQR_line_MHz": 0.633}, "O4": {"Vzz_1e21_V_per_m2": 3.06, "asymmetry": 0.72, "Vzz_axis": "at 14° to its shortest bond (to Si)", "isotope": "17O", "quadrupole_coupling_size_MHz": 1.89, "highest_NQR_line_MHz": 0.525}}}, "ground_state": {"method": "r²SCAN", "program": "dft", "energy_above_hull_meV_per_atom": 37, "magnetic_order": "ferromagnetic", "kind_of_order_is_decided_in_this_method": false}, "notes_on_the_results": {"notes": ["By Löwdin's projections, O1's p orbital along the axis of Vzz holds 1.09 electrons, and the two across it 1.79 each on average; O2's p orbital along the axis of Vzz holds 1.64 electrons, and the two across it 1.75 each on average; O3's p orbital along the axis of Vzz holds 1.64 electrons, and the two across it 1.74 each on average. These counts move charge from anions to cations, so they compare only between sites with like neighbours, and to about 0.03 electron. In our tests such counts followed large changes of a gradient, but not always those of about 10%.", "Where the asymmetry is near 1, Vzz's sign and axis say little.", "The remaining notes are on the crystal's structure and ground state.", "The magnetic order is undecided, since the lowest states are too close to rank with confidence."]}, "run_times": {"this_property": ["r²SCAN single point with electric field gradients (42 atoms, 96 k-points, spin-polarised): 32 s on 16 vCPUs (AMD EPYC).", "r²SCAN single point (42 atoms, 96 k-points, spin-polarised): 44 s on 16 vCPUs (AMD EPYC).", "Together these used 20 vCPU-minutes."]}}